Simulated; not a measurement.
{"title": "On fluorinated bixbyite In₂O₃(111), with 3.4 F per nm², one In atom takes 2 HCOO in exchange for the surface's halide", "sort": "ligand exchange", "process": "A model of a step in thermal atomic layer etching. Materials and reagents are varied systematically, so this pair needn't be a known or workable etch.", "surface": "fluorinated bixbyite In₂O₃(111), with 3.4 F per nm². The reacting atom is one of the top In atoms, chosen for its bonds to F. It starts with 3 O and 3 F as neighbours, of which no F is terminal.", "notation": "Each energy is that of its equation's right side less the left, so it's negative where energy is released. What isn't in square brackets is a gas.", "series": [{"series": "On fluorides and fluorinated surfaces, a metal atom takes 2 HCOO in exchange for the surface's halide", "what_changes": "the surface", "here": "fluorinated bixbyite In₂O₃(111), with 3.4 F per nm²"}, {"series": "On fluorinated bixbyite In₂O₃(111), with 3.4 F per nm², one In atom takes 2 of an anionic ligand in exchange for the surface's halide", "what_changes": "the ligand", "here": "HCOO"}, {"series": "On fluorinated bixbyite In₂O₃(111), with 3.4 F per nm², one In atom takes one HCOO after another", "what_changes": "their number", "here": 2}], "method": {"slab": "The slab was cut from the bulk crystal, with 3 trilayers, of which the lowest is held. Some of the top layer's O were each exchanged for two F, at places that were sought with the learned potential PET-MAD and ranked in r²SCAN+rVV10. Its back has the same ending, which is held too. For this record DFT relaxed all but the 43 held atoms of the slab's 126 (In₄₈O₆₆F₁₂), in a periodic cell of 14.32 by 14.32 Å at 120° (1.78 nm²) that is 27.5 Å high.", "dft": "Plane-wave PAW DFT in our DFT code, with a cutoff of 570 eV (around which the plane waves fade out), a 2×2 mesh of k-points shifted from Γ by 0.5 and 0.5 of a step, Gaussian smearing of 0.02 eV and a dipole correction. Each gas is one molecule in a box, at the same cutoff. Structures were converged on r²SCAN+rVV10's own forces, to 0.03 eV/Å unless a doubt says otherwise, by our optimiser, in which a learned potential only chooses the next point. Each energy is then a single point with a search for lower electronic states, magnetic ones included. The values in HSE06-D3(BJ), rev-vdW-DF2, RPBE and ωB97M-V are such single points on r²SCAN+rVV10's structures, and not those methods' own minima or saddles. RPBE has no dispersion term, so can put a state that dispersion binds, as it does a large adsorbed molecule, far too high.", "search": "Each changed surface was searched with the potential PET-MAD-S 1.6, learned from r²SCAN without spin, with D3(BJ) added, in 144 to 576 relaxations from random starts, short hot dynamics, ligands placed anew and hops of anions. Only forms in which every ligand is whole and bonded to the reacting atom, and no other metal atom has moved by over 1.6 Å, were counted. Those counts include a deeper search, from new starts and with more moves of anions, for the surface with 2 HCOO on its In atom and 2 F fewer and the surface without its In atom and 3 F. The vacancy was also searched without the limit on moves, which gained 0.1 eV at most. Molecules' shapes and spins were searched with the learned potential OrbMol-v2. DFT relaxed the lowest one or few of each, and its own lowest is given. A lower form may exist."}, "known_errors": ["This sort missed our check against the temperatures at which chlorosilanes and TiCl₄ begin to etch fluoride powders, which tests only an order. Over 17 cases, the energy of an atom's whole removal from one flat face in r²SCAN+rVV10 put 28 of 38 like pairs (74%) in the measured order, where the mark was 75% and chance gives 50%. Those cases rest on seven slabs, and no other ligand or sort of surface was tested.", "A search with twice the effort and another seed led DFT to a form of one of the changed surfaces over 0.1 eV lower in 11 of 46 repeated cases (by up to 1.33 eV). Those repeats were made without any deeper search. On halides, slabs with 1.5 to 2.1 times the atoms changed 12 cases' energies by 0.076 eV on average (2.1% of their mean size), and by at most 0.22. VASP, on the same structures and where it found the same total moments, changed 26 cases' energies by 0.035 eV on average (1.3% of their mean size), and by at most 0.18. A finer k-mesh changed 24 cases' energies by 0.007 eV on average (0.2% of their mean size), and by at most 0.08.", "With two or more ligands on the atom, one search alone can miss a far lower form. ", "Molecules and crystals passed our check of the changes between like cases, against measured or tabulated enthalpies, which include the vibrations that these energies lack. r²SCAN+rVV10's mean errors, with their shares of the enthalpies' mean size, were 0.17 eV (5%) for 19 sublimations of halides, 0.10 eV (9%) for 13 gaseous dimers and adducts, 0.31 eV (33%) for 9 gas reactions that each exchange two to four F for Cl (half of it from InF₃ alone) and 0.33 eV (35%) for 4 reactions that form gaseous acetylacetonates. In the first two groups its values mostly lie above the enthalpies. On r²SCAN+rVV10's structures the four shares were 4, 8, 50 and 52% in HSE06-D3(BJ); 11, 10, 39 and 46% in rev-vdW-DF2; 43, 42, 41 and 53% in RPBE; 4, 5, 35 and 24% in ωB97M-V.", "Energies are electronic ones, extrapolated to no smearing, with no zero-point, thermal or entropy terms and no spin–orbit coupling. They hold for this slab and coverage, and the slab's size wasn't varied for this case.", "These are differences between minima. No barrier was calculated, nor any decomposition of the ligands, and each gas is the one written molecule, though some would condense or form larger ones."], "values": [{"quantity": "energy to take up the last ligand from its acid", "definition": "[the surface with 1 HCOO on its In atom and 1 F fewer] + HCOOH → [the surface with 2 HCOO on its In atom and 2 F fewer] + HF", "eV": {"r²SCAN+rVV10": 0.0, "HSE06-D3(BJ)": -0.05, "rev-vdW-DF2": 0.11, "RPBE": 0.56, "ωB97M-V": -0.06}, "agreement": "The 4 methods with dispersion disagree on the sign, and span 0.17 eV."}, {"quantity": "energy for the atom to leave with its ligands", "definition": "[the surface with 2 HCOO on its In atom and 2 F fewer] → [the surface without its In atom and 3 F] + InF(HCOO)₂", "eV": {"r²SCAN+rVV10": 5.57, "HSE06-D3(BJ)": 5.29, "rev-vdW-DF2": 4.4, "RPBE": 2.14, "ωB97M-V": 5.78}, "agreement": "The 4 methods with dispersion agree on the sign, and span 1.38 eV, or 25% of r²SCAN+rVV10's value. RPBE, without dispersion, has the same sign as r²SCAN+rVV10."}, {"quantity": "energy for the atom to leave as its plain halide", "definition": "[the starting surface] → [the surface without its In atom and 3 F] + InF₃", "eV": {"r²SCAN+rVV10": 6.65, "HSE06-D3(BJ)": 6.17, "rev-vdW-DF2": 5.54, "RPBE": 3.88, "ωB97M-V": 6.68}, "agreement": "The 4 methods with dispersion agree on the sign, and span 1.14 eV, or 17% of r²SCAN+rVV10's value. RPBE, without dispersion, has the same sign as r²SCAN+rVV10."}, {"quantity": "energy of the whole removal from this site", "definition": "[the starting surface] + 2 HCOOH → [the surface without its In atom and 3 F] + InF(HCOO)₂ + 2 HF", "eV": {"r²SCAN+rVV10": 5.52, "HSE06-D3(BJ)": 5.13, "rev-vdW-DF2": 4.58, "RPBE": 3.18, "ωB97M-V": 5.61}, "agreement": "The 4 methods with dispersion agree on the sign, and span 1.03 eV, or 19% of r²SCAN+rVV10's value. RPBE, without dispersion, has the same sign as r²SCAN+rVV10."}], "notes": ["In the search for the surface with 1 HCOO on its In atom and 1 F fewer, the learned potential met a form 0.54 eV below its own lowest, in which a ligand was no longer bonded to the reacting atom, and which DFT didn't calculate. That form was passed over, so the state may be metastable.", "In the search for the surface with 2 HCOO on its In atom and 2 F fewer, the learned potential met a form 1.07 eV below its own lowest, in which a ligand was no longer bonded to the reacting atom, and which DFT didn't calculate. That form was passed over, so the state may be metastable."], "states": {"about": "All of these are r²SCAN+rVV10's, unless a key names another method. An atom's number is its place in the cell, and a bonded neighbour is any atom within about 1.3 times the sum of the covalent radii. A slab's gap and edges are those of the whole thin slab at its k-points, surface states and underside included, so they aren't the material's own. Those points omit Γ, so they can overstate even the slab's gap, and serve only to compare states. Where a molecule has no bound empty level, its LUMO is a state of its box. The dipole is the whole cell's, and is positive where its positive end is on top. Numbers differ from state to state. Positions are those of the reacting atom, its ligands and their bonded neighbours, or of the atoms around a vacancy, with the vacuum along +z.", "each": [{"state": "the starting surface", "formula": "In₄₈O₆₆F₁₂", "bonded_neighbours_Å": {"In102": "O85 2.11, O86 2.11, O84 2.11, F122 2.22, F123 2.22, F121 2.22"}, "bonds_that_tie_it_to_the_surface_Å": {"In102": [2.11, 2.11, 2.11, 2.22, 2.22, 2.22]}, "bader_charges_e": {"In102": 2.03}, "gap_eV": {"r²SCAN+rVV10": 1.99, "HSE06-D3(BJ)": 2.96}, "band_edges_from_the_vacuum_eV": {"r²SCAN+rVV10": {"highest_filled": -7.25, "lowest_empty": -5.26}, "HSE06-D3(BJ)": {"highest_filled": -7.94, "lowest_empty": -4.98}}, "dipole_e_Å": 0.04, "positions_Å": "O84 15.99 0.97 12.30; O85 14.33 -1.93 12.30; O86 12.65 0.96 12.30; In102 14.32 0.00 13.16; F121 14.38 1.89 14.32; F122 12.66 -0.89 14.32; F123 15.92 -0.99 14.32"}, {"state": "the surface with 1 HCOO on its In atom and 1 F fewer", "formula": "In₄₈CHO₆₈F₁₁", "other_starts_relaxed_by_dft_lie_higher_by_eV": [0.14, 0.15, 0.15], "bonded_neighbours_Å": {"In102": "O84 2.09, O86 2.10, O85 2.11, O128 2.26, F121 2.23, F122 2.24"}, "bonds_that_tie_it_to_the_surface_Å": {"In102": [2.09, 2.1, 2.11, 2.23, 2.24]}, "ligands'_bonds_to_metal_atoms_Å": ["HCOO: O126–In111 2.20, O128–In101 2.45, O128–In102 2.26"], "rise_from_its_starting_place_Å": -0.04, "bader_charges_e": {"In102": 2.0, "O126": -1.21, "O128": -1.3, "sum over the ligands": -0.69}, "gap_eV": {"r²SCAN+rVV10": 2.0, "HSE06-D3(BJ)": 2.96}, "dipole_e_Å": 0.25}, {"state": "the surface with 2 HCOO on its In atom and 2 F fewer", "formula": "In₄₈C₂H₂O₇₀F₁₀", "other_starts_relaxed_by_dft_lie_higher_by_eV": [0.1, 0.11, 0.24], "bonded_neighbours_Å": {"In102": "O84 2.09, O85 2.09, O86 2.10, O129 2.28, O127 2.30, F121 2.26"}, "bonds_that_tie_it_to_the_surface_Å": {"In102": [2.09, 2.09, 2.1, 2.26]}, "ligands'_bonds_to_metal_atoms_Å": ["HCOO: O125–In111 2.21, O127–In101 2.35, O127–In102 2.30", "HCOO: O129–In100 2.49, O129–In102 2.28, O131–In109 2.20"], "rise_from_its_starting_place_Å": -0.06, "bader_charges_e": {"In102": 1.98, "O125": -1.21, "O127": -1.31, "O129": -1.31, "O131": -1.21, "sum over the ligands": -1.4}, "gap_eV": {"r²SCAN+rVV10": 2.03, "HSE06-D3(BJ)": 2.99}, "band_edges_from_the_vacuum_eV": {"r²SCAN+rVV10": {"highest_filled": -6.86, "lowest_empty": -4.83}, "HSE06-D3(BJ)": {"highest_filled": -7.54, "lowest_empty": -4.55}}, "dipole_e_Å": 0.42, "positions_Å": "O84 15.96 1.02 12.36; O85 14.36 -1.96 12.25; O86 12.60 0.90 12.33; In100 12.56 3.06 13.10; In101 12.55 -3.05 13.07; In102 14.32 -0.04 13.10; In109 16.31 2.98 13.53; In111 10.73 0.22 13.53; F121 15.99 -0.97 14.30; O125 11.45 -0.26 15.55; C126 12.46 -0.97 15.61; O127 13.13 -1.35 14.58; H128 12.81 -1.32 16.59; O129 13.82 1.56 14.64; C130 14.51 1.95 15.65; O131 15.60 2.53 15.57; H132 14.09 1.77 16.65"}, {"state": "HCOOH", "formula": "CH₂O₂", "bonded_neighbours_Å": {"H1": "O2 0.97"}, "bader_charges_e": {"H1": 0.59, "O4": -1.21}}, {"state": "HF", "formula": "HF", "bonded_neighbours_Å": {"H1": "F2 0.92"}, "bader_charges_e": {"H1": 0.72, "F2": -0.72}}, {"state": "the surface without its In atom and 3 F", "formula": "In₄₇O₆₆F₉", "other_starts_relaxed_by_dft_lie_higher_by_eV": [0.38, 0.4, 0.47], "bonded_neighbours_Å": {"O86": "In110 2.06, In61 2.08, In100 2.13", "O85": "In109 2.06, In59 2.08, In101 2.13", "O84": "In108 2.06, In60 2.08, In99 2.13", "F120": "In110 2.12, In101 2.21", "F121": "In109 2.12, In99 2.21", "In110": "O86 2.06, O92 2.15, O89 2.15, O117 2.16, F120 2.12", "In109": "O85 2.06, O91 2.15, O88 2.15, O119 2.16, F121 2.12", "In108": "O84 2.06, O90 2.15, O87 2.15, O118 2.16, F122 2.12"}, "gap_eV": {"r²SCAN+rVV10": 1.71, "HSE06-D3(BJ)": 2.71}, "dipole_e_Å": 0.43, "positions_Å": "O84 16.06 0.93 12.23; O85 14.26 -1.97 12.23; O86 12.65 1.04 12.23; In108 16.14 2.71 13.27; In109 15.75 -2.93 13.27; In110 11.07 0.22 13.27; F120 12.13 -1.15 14.48; F121 16.41 -1.32 14.48"}, {"state": "InF(HCOO)₂", "formula": "InC₂H₂O₄F", "bonded_neighbours_Å": {"In1": "F2 1.93, O9 2.20, O7 2.20, O5 2.20, O3 2.20, C8 2.52, C4 2.52"}, "bader_charges_e": {"In1": 1.97, "F2": -0.72, "O3": -1.21, "O5": -1.21, "O7": -1.21, "O9": -1.21}, "homo_lumo_gap_eV": {"r²SCAN+rVV10": 5.63, "HSE06-D3(BJ)": 6.85}, "positions_Å": "In1 8.50 9.31 7.97; F2 9.38 9.68 6.28; O3 8.17 7.17 8.34; C4 6.96 7.33 8.05; O5 6.49 8.46 7.73; H6 6.29 6.46 8.07; O7 9.72 9.84 9.72; C8 9.00 10.86 9.89; O9 8.03 11.12 9.13; H10 9.23 11.54 10.72"}, {"state": "InF₃", "formula": "InF₃", "bonded_neighbours_Å": {"In1": "F4 1.92, F3 1.92, F2 1.92"}, "bader_charges_e": {"In1": 2.05, "F4": -0.68}}]}, "run_times": ["r²SCAN+rVV10 relaxation in our DFT code, with the learned potential PET-MAD choosing the steps, 17 runs (122 to 132 atoms): 87 to 599 s each on 16 vCPUs (AMD EPYC, Intel Xeon).", "r²SCAN+rVV10 single point in our DFT code, with a search for lower electronic states, 17 runs (122 to 132 atoms): 194 to 937 s each on 16 vCPUs (AMD EPYC, Intel Xeon).", "search for low forms with the learned potential PET-MAD and D3(BJ), 7 runs (122 to 132 atoms): 1,431 to 3,901 s each on 16 vCPUs (AMD EPYC, Intel Xeon).", "search for low forms with the learned potential PET-MAD and D3(BJ) (126 atoms): 1,986 s on 32 vCPUs (AMD EPYC).", "rev-vdW-DF2 single point in our DFT code, with a search for lower electronic states, 5 runs (122 to 132 atoms): 163 to 268 s each on 16 vCPUs (AMD EPYC, Intel Xeon).", "RPBE single point in our DFT code, with a search for lower electronic states, 5 runs (122 to 132 atoms): 143 to 189 s each on 16 vCPUs (AMD EPYC).", "HSE06-D3(BJ) single point in our DFT code, with a search for lower electronic states, 2 runs (122 to 126 atoms): 30 to 31 s each on one H200.", "ωB97M-V single point in our DFT code, with a search for lower electronic states, 2 runs (122 to 126 atoms): 99 to 112 s each on one H200.", "HSE06-D3(BJ) single point in our DFT code, with a search for lower electronic states, 2 runs (129 to 132 atoms): 1,892 to 1,947 s each on 32 vCPUs (AMD EPYC 9755, Intel Xeon).", "ωB97M-V single point in our DFT code, with a search for lower electronic states, 2 runs (129 to 132 atoms): 6,757 to 8,211 s each on 32 vCPUs (AMD EPYC 9755).", "search for a molecule's low forms with the learned potential OrbMol-v2, 4 runs (2 to 10 atoms): 11 to 21 s each on 8 vCPUs (AMD EPYC).", "r²SCAN+rVV10 relaxation of a molecule in our DFT code, with the learned potential OrbMol-v2 choosing the steps, 4 runs (2 to 10 atoms): 12 to 28 s each on 16 vCPUs (AMD EPYC).", "r²SCAN+rVV10 single point of a molecule in our DFT code, with a search for lower electronic states, 4 runs (2 to 10 atoms): 32 to 103 s each on 8 vCPUs (AMD EPYC, AMD EPYC 9755).", "rev-vdW-DF2 single point of a molecule in our DFT code, with a search for lower electronic states, 4 runs (2 to 10 atoms): 18 to 97 s each on 8 vCPUs (AMD EPYC, Intel Xeon).", "RPBE single point of a molecule in our DFT code, with a search for lower electronic states, 4 runs (2 to 10 atoms): 9 to 67 s each on 8 vCPUs (AMD EPYC, Intel Xeon).", "HSE06-D3(BJ) single point of a molecule in our DFT code, with a search for lower electronic states, 3 runs (2 to 5 atoms): 19 to 28 s each on 8 vCPUs (AMD EPYC).", "ωB97M-V single point of a molecule in our DFT code, with a search for lower electronic states, 3 runs (2 to 5 atoms): 58 to 72 s each on 8 vCPUs (AMD EPYC).", "HSE06-D3(BJ) single point in our DFT code, with a search for lower electronic states (122 atoms): 34 s on one H100.", "ωB97M-V single point in our DFT code, with a search for lower electronic states (122 atoms): 114 s on one H100.", "HSE06-D3(BJ) single point of a molecule in our DFT code, with a search for lower electronic states (10 atoms): 52 s on 16 vCPUs (Intel Xeon).", "ωB97M-V single point of a molecule in our DFT code, with a search for lower electronic states (10 atoms): 136 s on 16 vCPUs (Intel Xeon)."]}